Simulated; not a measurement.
{"formula": "C14H18N2Ni2O14", "space_group": "P-1", "property": "orbital make-up of the electronic states", "method": {"name": "r²SCAN+U+rVV10 (U = 2.4 eV on Ni), with Löwdin's projections of the states", "program": "our DFT code", "known_error": "In our tests on eleven compounds of Cr to Ni, VASP's U, which acts on other orbitals than our DFT code's, gave the d states 1 to 9 points more of the valence edge, in one made the lowest empty state another band's, and moved the d states' centre up by up to 0.4 eV and the anion's p down by up to 0.6 in the five where those were compared, while another choice of orbitals often changes a share by 10 to 60% of itself."}, "notes": ["Our DFT code projects the states on free atoms' orbitals, made orthogonal by Löwdin's method, and our own script averages over energy, so counts and shares are approximate.", "A shell's centre is the mean energy of the middle 80% of its filled states, over all its element's atoms, and its marks are the means around their 10% and 90% points. Its count includes its share of the bonds, so a formally empty shell has one too.", "Energies are from the valence-band top, and states are counted down to −12 eV. A shell may have gaps between its marks, so its centre is a mean and needn't be a level. Weight in a distant band can pull a mark far out, and the centre too.", "The U lowers the filled states of the shell that it acts on and raises the empty ones, so these figures depend on its size.", "The shares of the highest filled and the lowest empty state are means over any states that are degenerate with them. Those within 0.3 eV can differ, since a flatter band nearby can outweigh that state.", "The rest of the states lies in shells that aren't named, such as most elements' outer s, or in no orbital, as between the atoms. Most metals' empty p shells aren't projected on, so their neighbours' counts and shares take in part of that weight.", "The remaining notes are on the crystal's structure and ground state.", "In our tests on oxides of divalent Mn or Ni, the gap in r²SCAN with a U was mostly too narrow, by up to 1.8 eV.", "r²SCAN+U+rVV10 can choose the wrong magnetic order, or give one to a crystal that really has none."], "caution": "Some of these results are doubtful; see the notes after them.", "values": {"filled_shells": {"N 2p": {"electrons_per_atom": 3.6, "centre_eV": -5.18, "lower_mark_eV": -10.6, "upper_mark_eV": -1.8}, "H 1s": {"electrons_per_atom": 0.5, "centre_eV": -6.75, "lower_mark_eV": -9.3, "upper_mark_eV": -3.7}, "Ni 3d": {"electrons_per_atom": 8.2, "centre_eV": -2.34, "lower_mark_eV": -5.2, "upper_mark_eV": -0.9}, "C 2p": {"electrons_per_atom": 2.5, "centre_eV": -5.38, "lower_mark_eV": -10.4, "upper_mark_eV": -1.3}, "O 2p": {"electrons_per_atom": 4.9, "centre_eV": -3.72, "lower_mark_eV": -7.7, "upper_mark_eV": -0.9}}, "shares_within_0.3_eV_of_the_valence_band_top_percent": {"O 2p": 51, "C 2p": 20, "Ni 3d": 18, "N 2p": 6, "H 1s": 1, "the rest": 4}, "shares_within_0.3_eV_of_the_conduction_band_bottom_percent": {"N 2p": 52, "C 2p": 41, "Ni 3d": 1, "O 2p": 1, "the rest": 3}, "shares_of_the_highest_filled_state_percent": {"O 2p": 46, "Ni 3d": 22, "C 2p": 13, "N 2p": 11, "H 1s": 1, "the rest": 6}, "shares_of_the_lowest_empty_state_percent": {"N 2p": 51, "C 2p": 42, "O 2p": 2, "Ni 3d": 2, "the rest": 3}}, "structure": {"cell": {"a": 7.171, "b": 7.906, "c": 9.242, "alpha": 97.19, "beta": 101.98, "gamma": 115.99}, "sites": [["N", "2i", 0.1719, 0.0687, 0.44], ["H", "2i", 0.0025, 0.1868, 0.7293], ["H", "2i", 0.1885, 0.0228, 0.8951], ["H", "2i", 0.2263, 0.6956, 0.5318], ["H", "2i", 0.3165, 0.315, 0.6188], ["H", "2i", 0.3183, 0.5952, 0.4225], ["H", "2i", 0.3356, 0.4921, 0.985], ["H", "2i", 0.3861, 0.8516, 0.3397], ["H", "2i", 0.4197, 0.1674, 1.0011], ["H", "2i", 0.5011, 0.9236, 0.2113], ["Ni", "2i", 0.3967, 0.1798, 0.3251], ["C", "2i", 0.0019, 0.1046, 0.6261], ["C", "2i", 0.0897, 0.4183, 0.0998], ["C", "2i", 0.1015, 0.5789, 0.8928], ["C", "2i", 0.1747, 0.1742, 0.5658], ["C", "2i", 0.1891, 0.4965, 0.9928], ["C", "2i", 0.1892, 0.3241, 0.1968], ["C", "2i", 0.2095, 0.6597, 0.7769], ["O", "2i", 0.0983, 0.6737, 0.6601], ["O", "2i", 0.1329, 0.148, 0.1476], ["O", "2i", 0.3368, 0.1021, 0.8943], ["O", "2i", 0.3426, 0.424, 0.3194], ["O", "2i", 0.3449, 0.721, 0.4825], ["O", "2i", 0.391, 0.9235, 0.2603], ["O", "2i", 0.4096, 0.7054, 0.806]], "relaxed_in": "r²SCAN+U+rVV10 (U = 2.4 eV on Ni)", "starting_structure": "a measured one from the Crystallography Open Database"}, "ground_state": {"method": "r²SCAN+U+rVV10", "program": "our DFT code", "energy_above_hull_meV_per_atom": 135, "magnetic_order": "antiferromagnetic"}, "notes_on_the_results": {"notes": ["What a shell has below the lowest energy that is counted, as in the 2s bands of N, O and F, is left out, so its count can be short. That limit may run through a band here, so the marks and centres of N 2p and C 2p may depend on it."]}, "run_times": {"this_property": ["Our DFT code, r²SCAN+U+rVV10 single point with density of states (50 atoms, 48 k-points, 504-point k-mesh for the density of states, spin-polarised): 16 min on 16 vCPUs (Intel Xeon)."]}}